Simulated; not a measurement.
{"formula": "Mg2NiIr", "space_group": "Fm-3m", "property": "optical response and colour of a metal", "method": {"name": "r²SCAN", "program": "dft", "known_error": "In our tests on 21 metals, its reflectance near 633 nm missed the measured one by 4 percentage points in the median, but by 19 to 28 in copper, TiN and AuAl₂, and in an earlier test by 38 in VN."}, "notes": ["The spectrum is that of independent particles, without local fields or spin–orbit coupling. The free electrons' damping isn't calculated, but taken as 0.1 eV. The transitions between bands are smeared by 0.1 eV, and their lifetimes, which would smooth peaks and dips, are left out.", "A reflectance is a flat surface's at normal incidence, and the colour is that of its mirror reflection in daylight. They and ε are means over polarisations. The film is free-standing and has that mean ε, and the sunlight is AM1.5G. The sphere is far smaller than the wavelength, and a value for a range is a mean over photon energy.", "The lowest plasmon is taken as the first energy at which ε₁ rises through zero with an ε₂ under 2, or under 5 if that zero is sharp. The strongest peak of energy loss can lie far higher. Over 8 eV ε₁ often grazes zero, so the plasmon can be many eV wide, and another zero could have counted. Its energy hasn't been tested against measurement."], "structure": {"cell": {"a": 6.104}, "sites": [["Mg", "8c", 0.25, 0.25, 0.25], ["Ni", "4a", 0, 0, 0], ["Ir", "4b", 0.5, 0.5, 0.5]], "relaxed_in": "r²SCAN", "starting_structure": "a calculated one from the Alexandria database"}, "values": {"unscreened_plasma_energy_of_free_electrons_eV": 6.11, "lowest_plasmon_eV": 15.48, "interband_onset_eV": null, "reflectance_percent": {"450 nm": 55, "550 nm": 59, "633 nm": 66, "650 nm": 67}, "permittivity_at_633_nm": {"ε1": -11, "ε2": 15}, "interband_ε2": {"0.5 eV": 41, "0.75 eV": 39, "1 eV": 33, "1.25 eV": 26, "1.5 eV": 21, "2 eV": 14, "3 eV": 7.1, "5 eV": 5.9}, "plasmonic_quality_−ε1/ε2_at_633_nm": 0.73, "colour_CIELAB": {"L*": 82, "a*": 3, "b*": 4, "C*": 5}, "sunlight_absorbed_by_an_opaque_piece_percent": 33, "daylight_through_a_10_nm_film_percent": 32, "absorption_of_a_small_sphere_in_water_um2_per_um3": {"400 to 700 nm": 24, "700 to 1350 nm": 4.5}, "mean_interband_ε2_from_800_to_2500_nm": 32}, "ground_state": {"method": "r²SCAN", "program": "dft", "energy_above_hull_meV_per_atom": 62, "magnetic_order": "none"}, "notes_on_the_results": {"notes": ["The mean ε₁ first rises through zero at 3.54 eV, but with an ε₂ of 6.5 that is too damped to count as a plasmon. The lowest zero that is sharp, or has little loss, is the plasmon at 15.48 eV.", "Up to 8 eV, the mean ε₂ of the transitions between bands has local peaks of 43 at 0.6 eV and 10 at 4.0 eV. It is already over 1 at 0.3 eV, the lowest energy that is looked at, so no onset is given. A clear window, in which it stays under 1 just above the plasmon, is looked for only where the plasmon lies under 5 eV.", "Between 0.5 and 5 eV, a small sphere of it in water absorbs with its most prominent peak at 3.20 eV, where its cross-section for each volume is 52 μm² per μm³ and ε is −2.4 + 6.4i. By 5 eV that cross-section has risen further, to 89. The sphere's plasmon needs ε₁ near −3.5 and a small ε₂."]}, "run_times": {"this_property": ["r²SCAN single point with independent-particle optics (4 atoms, 1,024 k-points, 57 bands, k·p interpolation between the k-points): 37 s on 4 vCPUs (Intel Xeon)."]}}